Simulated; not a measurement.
{"formula": "B2S3", "space_group": "R-3c", "property": "relaxed structure and formation energy", "method": {"name": "r²SCAN+rVV10", "program": "dft", "known_error": "On layered crystals in our tests, it missed measured formation enthalpies by 0.08 eV per atom and volumes by 1.9% on average. Its competing phases and elements may have used any of our builds. Put on one zero, their energies agreed within 0.13 meV per atom in nine of ten, but about one magnetic run in fifty ended in another state."}, "notes": ["A learned potential took the relaxation's first steps, and DFT finished it. No distortion of lower symmetry was looked for, except any that an order of spins or orbitals brings, so the crystal may be unstable against one.", "The hull is built from a list of measured and predicted phases of these elements, in the same method. Most of those were relaxed by a learned potential and then loosely by DFT, which in a few left the potential's cell as it was.", "The gap in r²SCAN+rVV10 is typically 20 to 30% too narrow, by our tests."], "caution": "Some of these results are doubtful; see the notes after them.", "structure": {"cell": {"a": 5.438, "c": 20.955}, "sites": [["B", "12c", 0, 0, 0.0838], ["S", "18e", 0.3309, 0, 0.25]], "relaxed_in": "r²SCAN+rVV10", "before_relaxation": {"source": "a calculated one from the Open Quantum Materials Database", "space_group": "R-3c", "cell": {"a": 5.451, "c": 23.392}, "sites": [["B", "12c", 0, 0, 0.0836], ["S", "18e", 0.331, 0, 0.25]]}}, "values": {"formation_energy_eV_per_atom": -0.4, "energy_above_hull_meV_per_atom": 79, "cohesive_energy_eV_per_atom": 4.77, "band_gap_eV": 1.49, "gap_is_direct": true, "least_direct_gap_eV": 1.49, "density_g_per_cm3": 2.19, "volume_Å3_per_atom": 17.89, "magnetic_order": "none", "dimensions_of_bonding": 2, "is_polar": false, "nearest_neighbours_Å": {"B–S": 1.82}, "neighbours": {"B": "3 S at 1.82 Å", "S": "2 B at 1.82 Å (119° apart)"}, "lowest_mixture_of_other_formulas": [{"formula": "BS2", "space_group": "P2_1/c", "share_of_atoms": 0.6, "formation_energy_eV_per_atom": -0.449}, {"formula": "BS", "space_group": "C2/m", "share_of_atoms": 0.4, "formation_energy_eV_per_atom": -0.489, "structure_is_from": "our own calculations"}], "energy_above_that_mixture_meV_per_atom": 64}, "measured": ["Measured on B2S3 (phase not stated): band gap 3.7 eV.", "Measured on B2S3 (phase not stated): cohesive energy 4.4 eV per atom (heats of formation).", "Measured on B2S3 (monoclinic, P21/c): density 1.95 g/cm³ (directly measured density).", "Measured on B2S3 (amorphous, vitreous): density 1.55 g/cm³.", "Measured on B2S3 (amorphous): density 1.55 g/cm³ (298 K).", "Measured on B2S3 (phase not stated): formation enthalpy -252 kJ/mol, or -0.522 eV/atom (298 K).", "Measured on B2S3 (phase not stated): formation enthalpy -238 kJ/mol, or -0.493 eV/atom (298 K).", "Measured on B2S3 (phase not stated): formation enthalpy -240.6 kJ/mol (298 K).", "Measured on B2S3 (P21/c): volume 20.04 Å³/atom (diffraction)."], "notes_on_the_results": {"notes": ["Through its 3 S, B shares corners with 3 B (B–S–B 119°).", "The strongest bonds, judged by their lengths, form layers, and the shortest contact between those is B–B at 3.51 Å.", "The formation energy is relative to α-rhombohedral B and orthorhombic S₈.", "The crystal lies 79 meV per atom above another structure of this formula, a measured one (COD 1510827) in space group P2_1/c. That structure has a formation energy of −0.479 eV per atom and 19.7 Å³ per atom, and is listed with 40 atoms in its primitive cell. On its own mesh of k-points, that structure's gap is 2.3 eV in r²SCAN+rVV10.", "No moments survive from a start with parallel spins.", "The band gap is direct, at Γ. The valence bands are as high at a point near k = (0.01, 0, 0.42), to within 0.01 eV. Here k is in the reciprocal axes of the conventional cell."]}, "run_times": {"relaxation_and_ground_state": ["The learned potential PET-MAD, first guess at the structure, which DFT may not use (10 atoms): 10 s on 4 vCPUs (AMD EPYC).", "r²SCAN+rVV10 single point (10 atoms, 49 k-points, spin-polarised): 8 s on 4 vCPUs (AMD EPYC).", "r²SCAN+rVV10 relaxation, 2 runs (10 atoms): 11 s (49 k-points, 7 steps) and 11 s (108 k-points, 5 steps) on 4 vCPUs.", "r²SCAN+rVV10 relaxation (10 atoms, 245 k-points, 2 steps): 8 s on 16 vCPUs (AMD EPYC).", "r²SCAN+rVV10 single point with band energies, 4 runs (10 atoms, 108 k-points): from 5 s (bands at 10 k-points) to 8 s (bands at 7 k-points) on 4 vCPUs (AMD EPYC), summing to 26 s.", "Together these used 6.5 vCPU-minutes."]}}